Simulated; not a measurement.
{"formula": "ZnInGaSeS3", "space_group": "P1", "property": "phonon spectrum", "method": {"name": "harmonic phonons by finite displacements in r²SCAN", "program": "The DFT code for the forces and phonopy 4.13 for the dynamical matrices, with our own scripts for the force constants, their interpolation and the sums", "known_error": "In our tests of r²SCAN on insulators without moments, the highest optical frequency at Γ, without any longitudinal shift, was typically 1.3% from the measured one (91 crystals) and the entropy at 298 K 1.2% (62), with nine in ten within about 6 and 4%, but one soft polar mode was 30% too low. Those tests had phonopy's usual interpolation, and not this one, which hasn't been tested against measurement. It's least sure for the softest sound waves, which it can make too stiff or too soft, and so for the displacements, above all in layers, chains or molecules."}, "notes": ["The force constants are from frozen waves at 8 distinct wavevectors, on a superlattice that is at least 11 Å across.", "The LO–TO splitting is from Born charges and ε∞ found by perturbation theory with r²SCAN.", "The optical frequencies at Γ are without the shift of the longitudinal modes.", "The sums over the modes are given whether or not the crystal survives to each temperature, and leave out anharmonicity and thermal expansion.", "An instability between the calculated wavevectors could be missed, as could a weak one to a uniform strain.", "The Debye temperature is that of a Debye spectrum with the same mean frequency, and can lie far from the usual one, which rests on the sound waves.", "Wavevectors q are in the reciprocal axes of the conventional cell.", "The remaining notes are on the crystal's structure and ground state.", "The gap in r²SCAN is typically 20 to 30% too narrow, by our tests."], "structure": {"cell": {"a": 5.581, "b": 5.582, "c": 6.551, "alpha": 114.32, "beta": 114.32, "gamma": 90.82}, "sites": [["Zn", "1a", 0, 0, 0], ["In", "1a", 0.4949, 0.5093, 0.0043], ["Ga", "1a", 0.2546, 0.7648, 0.5099], ["Se", "1a", 0.8902, 0.3761, 0.2872], ["S", "1a", 0.1104, 0.1101, 0.7368], ["S", "1a", 0.367, 0.8976, 0.2684], ["S", "1a", 0.6203, 0.6408, 0.7368]], "relaxed_in": "r²SCAN", "starting_structure": "a calculated one from the Open Quantum Materials Database"}, "values": {"has_imaginary_modes": false, "highest_frequency_cm-1": 369, "optical_frequencies_at_gamma_cm-1": [83, 88, 96, 108, 115, 150, 187, 208, 215, 243, 246, 249, 298, 301, 327, 331, 344, 345], "highest_longitudinal_frequency_at_gamma_cm-1": 369, "frequencies_at_zone_boundary_cm-1": {"q = (1/2, 0, 1/2)": [46, 66, 82, 84, 88, 97, 101, 116, 144, 181, 208, 214, 232, 241, 256, 303, 321, 328, 336, 351, 356], "q = (0, 1/2, 1/2)": [46, 66, 79, 82, 91, 98, 105, 115, 143, 184, 204, 217, 228, 249, 254, 305, 315, 328, 337, 351, 356], "q = (1/2, 1/2, 0)": [47, 56, 65, 79, 83, 89, 97, 113, 164, 192, 206, 215, 235, 247, 259, 298, 315, 322, 338, 343, 351], "q = (1/2, 1/2, 1/2)": [48, 56, 64, 67, 78, 96, 105, 123, 151, 189, 211, 224, 239, 243, 247, 293, 309, 334, 339, 346, 349], "q = (1/2, 0, 0)": [49, 68, 74, 82, 93, 98, 101, 111, 148, 180, 204, 221, 236, 243, 255, 302, 317, 324, 340, 350, 354], "q = (0, 1/2, 0)": [50, 68, 76, 83, 91, 95, 102, 110, 148, 182, 202, 223, 237, 239, 251, 309, 321, 324, 338, 348, 354], "q = (0, 0, 1/2)": [61, 64, 73, 80, 86, 90, 103, 112, 131, 180, 206, 227, 236, 250, 262, 308, 311, 323, 341, 351, 356]}, "dispersion_cm-1": {"(ζ, 0, 0)": {"ζ = 0": [0, 0, 0, 84, 89, 98, 109, 115, 152, 187, 208, 221, 246, 248, 252, 300, 315, 330, 338, 345, 356], "ζ = 1/8*": [18, 25, 32, 84, 88, 99, 108, 113, 152, 186, 208, 221, 244, 248, 253, 301, 315, 329, 338, 346, 355], "ζ = 1/4*": [34, 46, 60, 81, 87, 99, 105, 111, 151, 184, 206, 222, 239, 246, 254, 302, 316, 327, 339, 348, 354], "ζ = 3/8*": [45, 61, 74, 83, 88, 98, 103, 111, 149, 182, 204, 222, 236, 244, 255, 302, 317, 325, 339, 350, 354], "ζ = 1/2": [49, 68, 74, 82, 93, 98, 101, 111, 148, 180, 204, 221, 236, 243, 255, 302, 317, 324, 340, 350, 354]}, "(0, ζ, 0)": {"ζ = 0": [0, 0, 0, 84, 89, 99, 108, 115, 153, 187, 213, 216, 245, 247, 252, 299, 317, 329, 339, 345, 358], "ζ = 1/8*": [18, 24, 32, 84, 87, 100, 107, 113, 153, 187, 211, 218, 244, 246, 252, 300, 318, 328, 338, 346, 357], "ζ = 1/4*": [35, 46, 61, 81, 88, 100, 103, 111, 151, 185, 207, 220, 241, 243, 252, 303, 321, 326, 338, 347, 355], "ζ = 3/8*": [46, 61, 76, 81, 88, 98, 101, 111, 149, 183, 204, 222, 239, 240, 252, 307, 322, 323, 338, 348, 354], "ζ = 1/2": [50, 68, 76, 83, 91, 95, 102, 110, 148, 182, 202, 223, 237, 239, 251, 309, 321, 324, 338, 348, 354]}, "(0, 0, ζ)": {"ζ = 0": [0, 0, 0, 84, 89, 96, 108, 115, 157, 187, 208, 219, 246, 248, 259, 299, 301, 331, 343, 344, 364], "ζ = 1/8*": [21, 21, 31, 84, 87, 96, 106, 114, 154, 186, 208, 220, 245, 248, 260, 300, 303, 330, 343, 344, 364], "ζ = 1/4*": [40, 41, 59, 82, 86, 94, 101, 112, 148, 184, 208, 223, 241, 249, 262, 304, 306, 328, 342, 346, 361], "ζ = 3/8*": [55, 56, 74, 82, 85, 90, 98, 112, 138, 181, 207, 225, 238, 250, 262, 307, 309, 324, 342, 349, 358], "ζ = 1/2": [61, 64, 73, 80, 86, 90, 103, 112, 131, 180, 206, 227, 236, 250, 262, 308, 311, 323, 341, 351, 356]}}, "density_of_states": {"bin_width_cm-1": 20, "percent_of_modes": [0, 1, 6, 9, 13, 9, 0, 4, 1, 5, 7, 7, 10, 0, 1, 8, 9, 10, 0]}, "mean_frequency_cm-1": 197, "mean_frequency_by_element_cm-1": {"Zn": 144, "In": 126, "Ga": 182, "Se": 155, "S": 257}, "debye_temperature_of_the_mean_frequency_K": 377, "widest_gap_cm-1": 30, "branch_groups": [{"branches": 8, "range_cm-1": [0, 123], "kinetic_energy_percent": {"In": 27, "Zn": 23, "S": 20, "Se": 16, "Ga": 15}}, {"branches": 1, "range_cm-1": [131, 164], "kinetic_energy_percent": {"Ga": 47, "S": 28, "Se": 11}}, {"branches": 1, "range_cm-1": [179, 192], "kinetic_energy_percent": {"Se": 35, "Zn": 28, "S": 21}}, {"branches": 5, "range_cm-1": [202, 263], "kinetic_energy_percent": {"S": 39, "Se": 25, "Zn": 14, "Ga": 13}}, {"branches": 6, "range_cm-1": [293, 369], "kinetic_energy_percent": {"S": 82, "Ga": 10}}], "zero_point_energy_meV_per_atom": 36.6, "vibrational_free_energy_meV_per_atom": {"50 K": 36, "100 K": 32, "200 K": 14, "298 K": -14, "600 K": -143, "1000 K": -372}, "vibrational_entropy_J_per_K_mol_atoms": {"50 K": 4.0, "100 K": 11.1, "200 K": 23.2, "298 K": 31.9, "600 K": 48.5, "1000 K": 61.1}, "isochoric_heat_capacity_J_per_K_mol_atoms": {"50 K": 7.0, "100 K": 13.9, "200 K": 20.6, "298 K": 22.8, "600 K": 24.4, "1000 K": 24.7}, "isochoric_specific_heat_at_298_K_J_per_g_K": 0.375, "mean_on_site_force_constant_N_per_m": {"Zn": 102, "In": 157, "Ga": 180, "Se": 136, "S": 142}, "rms_displacement_along_one_axis_at_298_K_Å": {"Zn": 0.112, "In": 0.105, "Ga": 0.104, "Se": 0.103, "S": 0.105}, "rms_displacement_along_one_axis_at_0_K_Å": {"Zn": 0.049, "In": 0.041, "Ga": 0.045, "Se": 0.044, "S": 0.053}, "rms_displacement_by_axis_at_298_K_Å": {"Zn": {"a": 0.11, "b": 0.112, "c": 0.112}, "In": {"a": 0.102, "b": 0.101, "c": 0.107}, "Ga": {"a": 0.109, "b": 0.108, "c": 0.098}, "Se": {"a": 0.105, "b": 0.1, "c": 0.11}, "S": {"a": 0.104, "b": 0.105, "c": 0.1}}}, "ground_state": {"method": "r²SCAN", "program": "dft", "energy_above_hull_meV_per_atom": 12, "magnetic_order": "none"}, "notes_on_the_results": {"notes": ["For the interpolation, each force constant, apart from the dipoles' part, which is summed by Ewald's method, is shared among its pair's periodic images, with weights that fall as the seventh power of their distance, and the shares are then adjusted to meet Born and Huang's conditions of rotational invariance and zero stress. That leaves the modes at the superlattice's own wavevectors as they were calculated.", "The zone's boundary is listed only where a wave doubles the cell. The softest mode there has 32% of its kinetic energy on In, 21% on Se, 20% on Ga, 16% on S and 11% on Zn.", "The dispersion's lines are in the reciprocal axes of the conventional cell, and run from Γ up to the wave that doubles the primitive cell. A point with * is interpolated, which is least sure for the lowest branches, and can make a real mode imaginary, or an imaginary one real. At ζ = 0 the longitudinal modes have their shift for that direction."]}, "run_times": {"this_property": ["r²SCAN single point, 43 runs (7 atoms, 192 k-points): 11 to 43 s each on 4 vCPUs, summing to 18 min.", "r²SCAN single point, 147 runs (14 atoms, 96 k-points): 10 to 31 s each on 16 vCPUs (Intel Xeon), summing to 44 min.", "r²SCAN DFPT permittivity and Born charges with their ground state (7 atoms, 100 k-points, further k-points of its own for the field's response): 49 s on 16 vCPUs (Intel Xeon).", "phonopy, phonon spectrum and thermal properties from given force constants (7 atoms): 4 s on 4 vCPUs (AMD EPYC).", "phonopy, phonon spectrum and thermal properties from given force constants (7 atoms): 13 s on 1 vCPU (Intel Xeon).", "phonopy, phonon density of states from given force constants (7 atoms): 5 s on 1 vCPU (Intel Xeon).", "phonopy, phonon dispersion from given force constants (7 atoms): 1 s on 1 vCPU (Intel Xeon).", "Together these used 13 vCPU-hours."]}}